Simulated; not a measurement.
{"formula": "SrLaMgNbO6", "space_group": "I-4", "property": "phonon spectrum", "method": {"name": "harmonic phonons by finite displacements in r²SCAN", "program": "Our DFT code for the forces and phonopy 4.13 for the interpolation, with our own scripts for the force constants and sums", "known_error": "In our tests of r²SCAN, 11 of 136 crystals with a measured structure had an imaginary mode, and in 7 crystals whose lowest mode was at 20i to 73i cm⁻¹, VASP's lay within 9 cm⁻¹ of it."}, "notes": ["The force constants are from frozen waves at 4 distinct wavevectors, on a superlattice that is at least 11 Å across.", "The LO–TO splitting is from Born charges and ε∞ found by perturbation theory in our DFT code with r²SCAN.", "The zone's boundary is listed only where a wave doubles the cell.", "The dispersion's lines are in the reciprocal axes of the conventional cell, and run from Γ up to the wave that doubles the primitive cell. A point with * is interpolated, which is least sure for the lowest branches, and can make a real mode imaginary. At ζ = 0 the longitudinal modes have their shift for that direction.", "A negative frequency is an imaginary one.", "Wavevectors q are in the reciprocal axes of the conventional cell.", "The remaining notes are on the crystal's structure and ground state.", "In a wide-gap oxide of Ti, V, Nb, Ta, Mo or W, the gap in r²SCAN is typically 0 to 15% below the measured edge of absorption, by our tests."], "caution": "Some of these results are doubtful; see the notes after them.", "structure": {"cell": {"a": 5.595, "c": 8.054}, "sites": [["Sr", "2a", 0, 0, 0], ["La", "2b", 0, 0, 0.5], ["Mg", "2c", 0, 0.5, 0.25], ["Nb", "2d", 0, 0.5, 0.75], ["O", "4f", 0, 0.5, 0.5041], ["O", "8g", 0.1883, 0.1996, 0.7405]], "relaxed_in": "r²SCAN", "starting_structure": "a calculated one from the Alexandria database"}, "values": {"has_imaginary_modes": true, "most_imaginary_frequency_cm-1": -85, "most_imaginary_at": "Γ", "highest_frequency_cm-1": 783, "optical_frequencies_at_gamma_cm-1": [-85, -85, 128, 128, 139, 139, 143, 171, 241, 241, 254, 300, 300, 316, 321, 369, 369, 392, 423, 423, 430, 548, 562, 574, 574, 610, 783], "frequencies_at_zone_boundary_cm-1": {"q = (1/2, 1/2, 0)": [-51, 83, 85, 87, 109, 131, 145, 155, 176, 189, 246, 264, 269, 270, 281, 308, 325, 328, 357, 360, 420, 430, 459, 483, 559, 575, 601, 607, 681, 769], "q = (0, 0, 1)": [52, 52, 94, 97, 97, 155, 155, 162, 198, 202, 202, 238, 256, 256, 307, 317, 317, 327, 359, 359, 405, 405, 462, 504, 553, 571, 571, 632, 701, 760], "q = (1/2, 0, 1/2)": [57, 71, 83, 97, 106, 117, 142, 161, 172, 176, 222, 230, 256, 265, 310, 329, 338, 349, 357, 368, 393, 407, 451, 498, 521, 532, 594, 615, 725, 778]}, "dispersion_cm-1": {"(ζ, 0, 0)": {"ζ = 0": [-85, -76, 0, 0, 0, 128, 139, 139, 143, 171, 182, 241, 252, 254, 300, 316, 321, 360, 369, 392, 422, 423, 430, 462, 548, 562, 574, 610, 709, 783], "ζ = 1/2*": [37, 76, 92, 96, 113, 124, 148, 156, 175, 185, 192, 237, 247, 275, 302, 331, 333, 348, 364, 377, 387, 405, 463, 488, 520, 554, 593, 607, 716, 777], "ζ = 1": [52, 52, 94, 97, 97, 155, 155, 162, 198, 202, 202, 238, 256, 256, 307, 317, 317, 327, 359, 359, 405, 405, 462, 504, 553, 571, 571, 632, 701, 760]}, "(ζ, ζ, 0)": {"ζ = 0": [-85, -76, 0, 0, 0, 128, 139, 139, 143, 171, 182, 241, 252, 254, 300, 316, 321, 360, 369, 392, 422, 423, 430, 462, 548, 562, 574, 610, 709, 783], "ζ = 1/4*": [-75, 67, 79, 94, 109, 124, 126, 140, 160, 174, 193, 244, 263, 279, 304, 310, 325, 329, 362, 371, 424, 430, 448, 469, 557, 562, 576, 605, 705, 781], "ζ = 1/2": [-51, 83, 85, 87, 109, 131, 145, 155, 176, 189, 246, 264, 269, 270, 281, 308, 325, 328, 357, 360, 420, 430, 459, 483, 559, 575, 601, 607, 681, 769]}, "(0, 0, ζ)": {"ζ = 0": [-85, -85, 0, 0, 0, 128, 128, 139, 139, 145, 206, 241, 241, 254, 300, 300, 321, 369, 369, 388, 423, 423, 429, 492, 549, 562, 574, 574, 737, 783], "ζ = 1/2*": [34, 34, 86, 86, 118, 130, 133, 133, 152, 152, 222, 244, 250, 250, 307, 308, 308, 341, 367, 367, 415, 415, 449, 498, 546, 573, 573, 595, 723, 777], "ζ = 1": [52, 52, 94, 97, 97, 155, 155, 162, 198, 202, 202, 238, 256, 256, 307, 317, 317, 327, 359, 359, 405, 405, 462, 504, 553, 571, 571, 632, 701, 760]}}, "density_of_states": {"bin_width_cm-1": 40, "percent_of_modes": [1, 6, 10, 9, 8, 5, 8, 6, 9, 8, 4, 4, 3, 5, 5, 3, 0, 3, 1, 3], "percent_imaginary": 1.0}, "mean_frequency_cm-1": null, "zero_point_energy_meV_per_atom": null, "vibrational_entropy_J_per_K_mol_atoms": null, "isochoric_heat_capacity_J_per_K_mol_atoms": null}, "ground_state": {"method": "r²SCAN", "program": "our DFT code", "energy_above_hull_meV_per_atom": 1, "magnetic_order": "none"}, "notes_on_the_results": {"notes": ["There are imaginary modes at 2 of the 4 wavevectors that were calculated. The lowest calculated mode is 85i cm⁻¹ at Γ. It has 85% of its kinetic energy on O and 12% on La. O moves furthest. So the crystal would distort at 0 K, unless zero-point motion prevents it. Heat can make such a structure stable, which harmonic phonons can't show.", "The optical frequencies at Γ are without the shift of the longitudinal modes, which takes none above the highest.", "The sums over the modes don't count as values, since they need every mode to be real. With every imaginary mode, which is 1.0% of all, taken as a real one of the same size, the sums over the zone give a mean frequency of 324 cm⁻¹, a zero-point energy of 60.2 meV per atom, and at 298 K an entropy of 22.4 and a heat capacity of 19.8 J/(K·mol of atoms). The lowest gap in the spectrum runs from 504 to 520 cm⁻¹."]}, "run_times": {"this_property": ["Our DFT code, r²SCAN single point, 76 runs: from 9 s (10 atoms, 4×4×4 k-mesh) to 26 s (20 atoms, 32 k-points) on 4 vCPUs (AMD EPYC), summing to 22 min.", "Our DFT code, r²SCAN DFPT permittivity and Born charges with their ground state (10 atoms, 4×4×4 k-mesh, further k-points of its own for the field's response): 13 s on 4 vCPUs (AMD EPYC).", "phonopy, phonon spectrum and thermal properties from given force constants (10 atoms): 8 s on 4 vCPUs (AMD EPYC).", "phonopy, phonon density of states from given force constants (10 atoms): 3 s on 4 vCPUs (AMD EPYC).", "phonopy, phonon dispersion from given force constants (10 atoms): 1 s on 4 vCPUs (AMD EPYC).", "Together these used 88 vCPU-minutes."]}}